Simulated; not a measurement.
{"formula": "Sr3AsN", "space_group": "Imma", "property": "dielectric response", "method": {"name": "r²SCAN perturbation theory for the field, and r²SCAN+rVV10 finite displacements for the vibrations, at 0 K", "program": "dft", "known_error": "In our tests against measurements, in r²SCAN, electronic permittivities of main-group and closed-shell compounds were typically 4% too high (65 crystals), and static ones from 20 to 40 were 16% off (20, mostly measured at room temperature)."}, "notes": ["In our tests on crystals that have gaps under 1.5 eV and no Pb or Bi, the electronic permittivity was up to 40% off.", "The indices and the reflectance, at normal incidence, hold well below the gap and above the vibrations, and the polarisability is by Clausius and Mossotti's relation. A single permittivity is a mean over directions, and the single index and the reflectance follow from the mean electronic permittivity. The principal indices are listed lowest first, and the birefringence is their spread.", "Tensors have x along a and y in the plane of a and b, and a Born tensor is that of the atom at its site's listed position, with a row for each direction of the field. An element's sites are numbered in the structure's order.", "The listed frequencies are harmonic, at Γ and transverse, with each degenerate set given once. Stability away from Γ wasn't calculated."], "caution": "Some of these results are doubtful; see the notes after them.", "values": {"static_permittivity": 27.0, "electronic_permittivity": 7.14, "ionic_permittivity": 19.8, "refractive_index": 2.67, "principal_refractive_indices": [2.658, 2.678, 2.679], "birefringence": 0.02, "reflectance_below_the_gap": 0.207, "electronic_polarisability_Å3_per_formula_unit": 20.8, "static_permittivity_tensor": [[34.0, 0, 0], [0, 25.3, 0], [0, 0, 21.6]], "electronic_permittivity_tensor": [[7.17, 0, 0], [0, 7.07, 0], [0, 0, 7.18]], "born_charges_e": [{"site": "Sr1", "mean": 2.35, "tensor": [[2.39, 0, 0], [0, 2.4, 0], [0, 0, 2.27]]}, {"site": "Sr2", "mean": 2.39, "tensor": [[2.41, 0, 0.05], [0, 2.3, 0], [0.01, 0, 2.46]]}, {"site": "As", "mean": -3.12, "tensor": [[-3.15, 0, 0], [0, -3.01, 0], [0, 0, -3.19]]}, {"site": "N", "mean": -4.01, "tensor": [[-4.05, 0, 0], [0, -3.99, -0.23], [0, 0.34, -3.98]]}], "infrared_active_frequencies_cm-1": [51, 88, 92, 94, 124, 162, 166, 175, 263, 277, 282, 400, 419], "permittivity_that_each_adds": [3.56, 1.05, 3.47, 4.0, 1.76, 0.01, 0.03, 0.12, 2.04, 1.86, 1.9, 0.03, 0.03], "other_optical_frequencies_cm-1": [20, 25, 64, 76, 99, 104, 124, 126, 129, 133, 133, 147, 229, 411], "highest_polar_longitudinal_frequency_cm-1": 427}, "structure": {"cell": {"a": 7.136, "b": 10.107, "c": 7.205}, "sites": [["Sr", "4e", 0, 0.25, 0.0685], ["Sr", "8g", 0.25, 0.5366, 0.25], ["As", "4e", 0, 0.25, 0.5055], ["N", "4a", 0, 0, 0]], "relaxed_in": "r²SCAN+rVV10", "starting_structure": "a calculated one from the Alexandria database"}, "ground_state": {"method": "r²SCAN+rVV10", "program": "dft", "energy_above_hull_meV_per_atom": 9, "magnetic_order": "none"}, "notes_on_the_results": {"notes": ["The least direct gap is only 0.96 eV in r²SCAN+rVV10, whose gaps are usually too narrow, so the electronic permittivity and the figures that grow with it may be too large. In our tests r²SCAN's ε∞ was 7% above measurement in GaAs, but 29% in Cu₂O, whose band edge has d states.", "Of the 19.8 that the ions add to the mean permittivity, 4.00 comes from the vibration at 94 cm⁻¹ (kinetic energy 77% As and 23% Sr), 3.56 from that at 51 cm⁻¹ (83% Sr and 17% As) and 3.47 from that at 92 cm⁻¹ (59% As and 41% Sr). The polar vibrations' mean frequency, weighted by what each adds and taken over inverse squares, is 88 cm⁻¹.", "The lowest optical vibration's kinetic energy is 100% Sr, and the highest one's 100% N.", "The lowest vibration at Γ, at 20 cm⁻¹, is too near zero to tell whether the crystal would distort.", "The structure's symmetry forbids piezoelectricity.", "The remaining notes are on the crystal's structure and ground state.", "The crystal lies 9 meV per atom above another structure of this formula, one built by analogy with a form of Ca₃AsN, in space group Pnma.", "At its size, the gap in r²SCAN+rVV10 is typically 20 to 40% too narrow, by our tests, and can be under half the real one."]}, "run_times": {"this_property": ["r²SCAN+rVV10 finite-difference Γ-point phonons with their ground state (10 atoms, 108 k-points): 72 s on 16 vCPUs (AMD EPYC).", "r²SCAN DFPT permittivity and Born charges with their ground state (10 atoms, 108 k-points, 8×8×8 k-mesh for the density and further k-points of its own for the field's response): 36 s on 16 vCPUs (AMD EPYC).", "Together these used 29 vCPU-minutes."]}}